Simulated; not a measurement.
{"formula": "MgCd4O5", "space_group": "I4/mmm", "property": "relaxed structure and formation energy", "method": {"name": "r²SCAN", "program": "dft", "known_error": "On oxides and halides in our tests, it missed measured formation enthalpies by 0.07 eV per atom and volumes by 1% on average. Its competing phases and elements may have used one too. Put on one zero, their energies agreed within 0.13 meV per atom in nine of ten, but about one magnetic run in fifty ended in another state."}, "notes": ["A learned potential took the relaxation's first steps, and DFT finished it. No distortion of lower symmetry was looked for, except any that an order of spins or orbitals brings, so the crystal may be unstable against one.", "The hull is built from a list of measured and predicted phases of these elements, in the same method. Most of those were relaxed by a learned potential and then loosely by DFT, which in a few left the potential's cell as it was.", "A label such as Cd1 counts that element's sites, in the structure's order.", "The formation energy is relative to hcp Mg, hcp Cd and O₂ molecules.", "The gap of an oxide of Zn, Cd, In or tetravalent Sn in r²SCAN is often half the real one."], "caution": "Some of these results are doubtful; see the notes after them.", "structure": {"cell": {"a": 3.281, "c": 23.119}, "sites": [["Mg", "2a", 0, 0, 0], ["Cd", "4e", 0, 0, 0.1977], ["Cd", "4e", 0, 0, 0.4029], ["O", "2b", 0, 0, 0.5], ["O", "4e", 0, 0, 0.0924], ["O", "4e", 0, 0, 0.3008]], "relaxed_in": "r²SCAN", "before_relaxation": {"source": "a calculated one from the Alexandria database", "space_group": "I4/mmm", "cell": {"a": 3.334, "c": 23.46}, "sites": [["Mg", "2a", 0, 0, 0], ["Cd", "4e", 0, 0, 0.1976], ["Cd", "4e", 0, 0, 0.4031], ["O", "2b", 0, 0, 0.5], ["O", "4e", 0, 0, 0.0919], ["O", "4e", 0, 0, 0.3011]]}}, "values": {"formation_energy_eV_per_atom": -1.539, "energy_above_hull_meV_per_atom": 60, "cohesive_energy_eV_per_atom": 3.56, "band_gap_eV": 0.38, "gap_is_direct": false, "least_direct_gap_eV": 1.44, "density_g_per_cm3": 7.39, "volume_Å3_per_atom": 12.44, "magnetic_order": "none", "dimensions_of_bonding": 3, "is_polar": false, "nearest_neighbours_Å": {"Mg–O": 2.14, "Cd–O": 2.24}, "neighbours": {"Mg": "6 O (2 at 2.14 and 4 at 2.32 Å) [MgO₆ octahedron]", "Cd1": "6 O (4 at 2.32, 1 at 2.39 and 1 at 2.43 Å) [CdO₆ octahedron]", "Cd2": "6 O (1 at 2.24, 4 at 2.32 and 1 at 2.36 Å) [CdO₆ octahedron]", "O1": "2 Cd at 2.24 Å and 4 Mg at 2.32 Å", "O2": "1 Mg at 2.14 Å and 5 Cd (4 at 2.32 and 1 at 2.43 Å)", "O3": "6 Cd (4 at 2.32, 1 at 2.36 and 1 at 2.39 Å)"}, "shortest_distances_of_other_pairs_Å": {"Mg–Cd": 3.23, "Mg–Mg": 3.28, "Cd–Cd": 3.28}, "lowest_mixture_of_other_formulas": [{"formula": "CdO", "space_group": "Fm-3m", "share_of_atoms": 0.8, "formation_energy_eV_per_atom": -1.257, "structure_is_from": "the Materials Project"}, {"formula": "MgO", "space_group": "Fm-3m", "share_of_atoms": 0.2, "formation_energy_eV_per_atom": -2.973, "structure_is_from": "the Materials Project"}], "energy_above_that_mixture_meV_per_atom": 60}, "notes_on_the_results": {"notes": ["With a gap as narrow as this crystal's, r²SCAN can put the wrong valley lowest, as it does in Ge.", "Through its 6 O, Mg shares edges with 4 Mg and 8 Cd, and corners with 4 Mg (Mg–O–Mg 180°) and 2 Cd. Through its 6 O, Cd1 shares edges with 12 Cd, and corners with 1 Mg and 5 Cd (Cd–O–Cd 178 to 180°). Through its 6 O, Cd2 shares edges with 4 Mg and 8 Cd, and corners with 6 Cd (Cd–O–Cd 175 to 180°).", "Another structure of this formula, one from Alexandria in space group I4/m, lies 15 meV per atom below the crystal. That structure has a formation energy of −1.555 eV per atom and 12.4 Å³ per atom, and is listed with 10 atoms in its primitive cell. On its own mesh of k-points, that structure's gap is 0.6 eV in r²SCAN (a full calculation, which looks between those k-points, may find it up to 1 eV narrower, or closed).", "No moments survive from a start with parallel spins.", "The band gap is indirect, from a point near k = (0.35, 0.11, 0.01) to Γ. The least direct gap lies at Γ. Here k is in the reciprocal axes of the conventional cell."]}, "run_times": {"relaxation_and_ground_state": ["The learned potential PET-MAD, first guess at the structure, which DFT may not use (10 atoms): 9 s on 4 vCPUs (Intel Xeon).", "r²SCAN single point, 5 runs (10 atoms): from 7 s (128 k-points, light settings) to 12 s (288 k-points) on 4 vCPUs (AMD EPYC), summing to 53 s.", "r²SCAN relaxation (10 atoms, 243 k-points, 4 steps): 12 s on 4 vCPUs (AMD EPYC).", "r²SCAN single point with band energies, 3 runs (10 atoms, 200 k-points): from 10 s (bands at 30 k-points) to 14 s (bands at 107 k-points) on 4 vCPUs (AMD EPYC), summing to 36 s.", "Together these used 7.3 vCPU-minutes."]}}